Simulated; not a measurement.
{"step": "Al(CH3CH(CH2)CH3)Br2* → Al(CH3CH(CH2)CH3)Br* + Br*", "abbreviations": {"CH3CH(CH2)CH3": "isobutyl, C4H9"}, "face": "Al₃Sc(111)", "about": "Part of a network of reactions for the thermal atomic layer deposition of Al3Sc on itself. The slab was cut from the crystal at rev-vdW-DF2's lattice (a = 4.094 Å), and is 7.3 Å thick, with its lowest 50% of atoms held and Al and Sc outermost. In rev-vdW-DF2 it had the lowest surface energy of 9 endings of 5 low-index faces that aren't polar, each in its smallest cell, at chemical potentials midway between those of the film's equilibria with its two neighbouring solids. In rev-vdW-DF2's tests of this slab with Cl, CO and an adatom, a finer k-mesh than the energies' moved an energy of adsorption by up to 0.03 eV (2.3%), a wider cell (where the site was the same) by 0.04 eV (2.8%), and more held layers by 0.11 eV (7.6%), where the percentages are of those energies' mean size.", "method": "Plane-wave PAW DFT in our DFT code. rev-vdW-DF2 made the structures and vibrations, from starts that learned potentials proposed, and r²SCAN+rVV10, optB88-vdW and RPBE are single points on those structures. optB88-vdW is close kin to rev-vdW-DF2, so their agreement shows little, and RPBE has no dispersion, so it binds large fragments too weakly. A star marks what is adsorbed. Each fragment is alone in its cell on a clean face, where a film that grows is crowded and rough. Energies are electronic, with no zero-point energy unless they say so. The slab is Al48Sc16, with its lowest 32 atoms held, in a cell of 1.16 nm² by 25 Å, with a dipole correction. Its k-mesh is 2×2 shifted for structures and 3×3 shifted for energies, which are extrapolated from a Gaussian smearing of 0.2 eV. Each energy had a search for lower electronic states. rev-vdW-DF2's also tested for a magnet, and the other methods have spin only where it found one. Wavenumbers are with the slab held still, so by the reduced mass the stretch of a bond to one of its atoms is too low, by up to about half where that atom is much the lighter. Reactants and products are each at their lowest found, and apart, from runs that aren't among those timed here. Free molecules and solids were relaxed in rev-vdW-DF2 too, in cells and meshes of their own, and each method has one cutoff for them and the slab. Atoms count as bonded within 1.22 times the sum of their covalent radii plus 0.1 Å, and hollows of different stacking aren't told apart.", "search": "The learned potential PET-MAD began 18 scans and 40 guesses with the bonds half made, and refined the lowest, which it also tried at 24 other places. Another learned potential climbed from 32 copies of the lowest tops. DFT tried 4 of the lowest paths, and a lower one may exist. Moves between sites and conformers are taken to be faster than the step. One calculator jumped between all these structures, which is the likely cause of any warning on its trajectory's energy.", "known_errors": ["Against 15 barriers of small molecules on Ru, Rh, Ir and NiAl, derived from measurements (three are those of functionals that match molecular beams, one of them RPBE), the mean absolute error was 0.41 eV (46% of the mean size) in rev-vdW-DF2, 0.50 (55%) in r²SCAN+rVV10, 0.35 (39%) in optB88-vdW and 0.16 (18%) in RPBE. On average rev-vdW-DF2 put the 7 from the gas 0.56 eV (77%) too low, the 5 splittings on the surface 0.29 eV (31%) too low and the 3 recombinations 0.28 eV (22%) too high. In rev-vdW-DF2, 29 differences between them of over 0.2 eV (0.87 on average) were 58% off, and 86% had the right sign. So rev-vdW-DF2 missed our pass mark (0.2 eV and 25%, with differences under 50% off and 85% right in sign). RPBE met it. Trends between faces are barely tested. No measured case had a halogen, a precursor or a large ligand, or was on Mo or a silicide.", "In all 26 whole reactions that were checked against tabulated enthalpies (of metal halides, carbonyls and RuO₄), all four methods put the way from the gaseous precursor to the film too far uphill, by a mean 1.6 to 1.9 eV a molecule (47% to 57% of the mean size). Their spread doesn't show this error, and how it's shared among the steps is unknown.", "A random 162 steps were searched again on PET-MAD alone, about three times as hard and from another seed. In rev-vdW-DF2 its top was over 0.1 eV lower (about 14% of a typical barrier) in 24, and that much higher in 11. Only 10 of the lower ones were converged saddles that lead to the products, and those were at most 0.5 eV lower.", "As a test of the program alone, VASP made r²SCAN+rVV10 single points on the same structures for 1099 steps of smaller fragments without spin. Its barriers differed from our DFT code's by a mean 0.004 eV (0.6% of their mean size), and by at most 0.03."], "outcome": "The top is a saddle that was converged on DFT's forces, with a negative curvature along its mode. DFT relaxations from its two sides gave the structures before and after it. Those could stop at 0.05 eV/Å, so either may be a shelf and no true minimum.", "top_above_the_reactants_eV": {"rev-vdW-DF2": 0.05, "r²SCAN+rVV10": 0.07, "optB88-vdW": 0.06, "RPBE": 0.08, "range": "0.03 eV, of values near zero (0.02 eV without RPBE)"}, "top_above_the_free_molecule_eV": {"rev-vdW-DF2": -2.07, "r²SCAN+rVV10": -2.08, "optB88-vdW": -2.13, "RPBE": -0.67, "range": "1.46 eV, 84% of their mean size (0.06 eV without RPBE)", "signs": "agree"}, "reaction_energy_eV": {"rev-vdW-DF2": -0.17, "r²SCAN+rVV10": -0.23, "optB88-vdW": -0.14, "RPBE": -0.22, "range": "0.09 eV, 47% of their mean size (0.09 eV without RPBE)", "signs": "agree"}, "rates": {"about": "By transition-state theory, at kT/h over the highest in free energy of the top and the two sides, with no tunnelling, diffusion or count of equivalent paths. Where two fragments meet, a constant is per site, and is to be multiplied by both coverages. The adsorbate's atoms vibrate harmonically on a rigid slab, with imaginary modes and those under 50 cm⁻¹ raised to that, which understates the entropy of what is loosely bound.", "°C": [200, 300, 400], "forward": {"rev-vdW-DF2_zero_point_change_to_the_top_eV": 0.0, "rev-vdW-DF2_prefactor_over_the_top_at_300_°C_per_s": "1.5e+12", "log10_rate_constant_per_s": {"rev-vdW-DF2": [11.6, 11.7, 11.8], "r²SCAN+rVV10": [11.4, 11.5, 11.6], "optB88-vdW": [11.5, 11.6, 11.7], "RPBE": [11.3, 11.4, 11.5], "range": [0.3, 0.3, 0.3], "range_without_RPBE": [0.2, 0.2, 0.2]}}, "backward": {"rev-vdW-DF2_zero_point_change_to_the_top_eV": 0.0, "rev-vdW-DF2_prefactor_over_the_top_at_300_°C_per_s": "1.3e+12", "log10_rate_constant_per_s": {"rev-vdW-DF2": [9.7, 10.2, 10.5], "r²SCAN+rVV10": [8.9, 9.5, 9.9], "optB88-vdW": [10.0, 10.3, 10.6], "RPBE": [8.9, 9.5, 9.9], "range": [1.1, 0.8, 0.7], "range_without_RPBE": [1.1, 0.8, 0.7]}}, "from_the_gas": {"about": "Of an ideal gas that is trapped at every collision, and then either leaves or takes this step, on 15 sites a nm².", "collisions_per_site_and_s_at_10_Pa": [5200.0, 4700.0, 4300.0], "log10_chance_per_collision": {"rev-vdW-DF2": [0.0, 0.0, 0.0], "r²SCAN+rVV10": [0.0, 0.0, 0.0], "optB88-vdW": [0.0, 0.0, 0.0], "RPBE": [0.0, -0.4, -0.9], "range": [0.0, 0.4, 0.9], "range_without_RPBE": [0.0, 0.0, 0.0]}}}, "in_rev-vdW-DF2": {"apart": {"Al(CH3CH(CH2)CH3)Br2*": "Al to 2 Al and 1 Sc; Br to 1 Al and 1 Sc; Br to 1 Sc", "Al(CH3CH(CH2)CH3)Br*": "Al to 2 Al and 1 Sc; Br to 1 Sc", "Br*": "Br to 2 Al and 1 Sc"}, "along_the_path": {"before": {"eV_against_the_top_on_the_structures_mesh": -0.06, "parting_Al1–Br2_Å": 2.64, "bonded": "Al to 2 Al and 1 Sc; Br to 1 Al and 1 Sc; Br to 1 Sc"}, "top": {"eV_against_the_top_on_the_structures_mesh": 0.0, "parting_Al1–Br2_Å": 3.25, "bonded": "Al to 2 Al and 1 Sc; Br to 1 Sc (×2)"}, "after": {"eV_against_the_top_on_the_structures_mesh": -0.26, "parting_Al1–Br2_Å": 4.79, "bonded": "Al to 2 Al and 1 Sc; Br to 2 Al and 1 Sc; Br to 1 Sc"}}, "at_the_top": {"bonds_to_the_slab_Å": {"Al1–Al(s)": [2.65, 2.85], "Al1–Sc(s)": [3.02], "Br2–Sc(s)": [2.61], "Br3–Sc(s)": [2.83]}, "own_bonds_Å": {"Al1–Br3": 2.42, "Al1–C4": 1.98, "C4–C7": 1.54, "C7–C9": 1.53, "C7–C13": 1.53}, "bader_charge_e": -0.99, "bader_charges_e": {"Al1": 1.17, "Br2": -0.65, "Br3": -0.78, "C4": -0.67, "C7": 0.08, "C9": -0.02, "C13": 0.03}, "work_function_eV": {"clean": 4.43, "with_it": 4.45}, "d_band_centre_of_the_bonded_atoms_when_clean_eV": 1.95, "largest_move_of_a_slab_atom_Å": 0.19, "wavenumbers_cm-1": "29i 30 36 43 53 63 87 100 108 123 139 160 190 250 295 299 339 381 417 619 626 804 874 933 940 998 1046 1135 1147 1177 1290 1302 1315 1357 1381 1420 1440 1442 1464 2788 2862 2904 2925 2933 2952 2974 2990 3006", "structure_Å": "Al1 0.00 0.00 2.12; Br2 -2.60 -1.94 2.39; Br3 -0.35 2.29 2.82; C4 0.55 -1.06 3.70; H5 -0.31 -1.00 4.39; H6 1.37 -0.51 4.20; C7 0.95 -2.53 3.48; H8 0.27 -2.98 2.73; C9 2.38 -2.64 2.94; H10 2.53 -1.94 2.08; H11 3.13 -2.33 3.69; H12 2.62 -3.68 2.64; C13 0.81 -3.36 4.76; H14 1.10 -4.41 4.59; H15 -0.23 -3.35 5.12; H16 1.45 -2.96 5.56; Sc(s) -0.21 2.14 0.00; Al(s) -1.70 -0.27 -0.15; Al(s) 1.32 -0.34 -0.15; Sc(s) -3.09 -2.83 -0.01"}}, "notes": ["No barrier was sought between the gas and its adsorbed state."], "run_times": ["a search for a fragment's poses with the learned potential PET-MAD (80 atoms): 696 s on 16 vCPUs (AMD EPYC).", "a search for a step's saddles with the learned potential PET-MAD (80 atoms): 678 s on 16 vCPUs (AMD EPYC).", "rev-vdW-DF2 search for a saddle and its ends in our DFT code, with the learned potential PET-MAD choosing the steps, 2 runs (80 atoms): 128 to 902 s each on 16 vCPUs (AMD EPYC, Intel Xeon).", "rev-vdW-DF2 relaxation of a slab in our DFT code (64 atoms): 17 s on 16 vCPUs (AMD EPYC).", "rev-vdW-DF2 single point on a slab in our DFT code, with a search for lower electronic states, 3 runs (64 to 80 atoms): 14 to 140 s each on 16 vCPUs (AMD EPYC).", "r²SCAN+rVV10 single point on a slab in our DFT code, with a search for lower electronic states, 2 runs (64 to 80 atoms): 59 to 132 s each on 16 vCPUs (AMD EPYC).", "optB88-vdW single point on a slab in our DFT code, with a search for lower electronic states, 2 runs (64 to 80 atoms): 23 to 32 s each on 16 vCPUs (AMD EPYC).", "RPBE single point on a slab in our DFT code, with a search for lower electronic states, 2 runs (64 to 80 atoms): 12 to 21 s each on 16 vCPUs (AMD EPYC).", "searches for saddles and their ends with a learned potential, and not DFT (80 atoms): 33 s on one shared H100.", "rev-vdW-DF2 force constants of an adsorbate by finite differences in our DFT code, 3 runs (80 atoms): 278 to 549 s each on 16 vCPUs (AMD EPYC, Intel Xeon)."]}